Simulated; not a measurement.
{"formula": "MgCN2", "space_group": "R-3m", "property": "point defect", "of": {"defect": "interstitial Cu"}, "method": {"name": "HSE06 supercell at one k-point, with the atoms held where r²SCAN left them after a search in PBEsol, and corrected for its size", "program": "VASP 6.6.1, with our DFT code for the band gap and the permittivities, and pydefect 0.10.1 for the correction", "known_error": "This sort of defect wasn't checked systematically, but donors' levels deeper than 0.1 eV were 0.3 eV from measured ones on average, and anion vacancies' 0.5 eV."}, "notes": ["Charges from +3 to −1 were calculated, in a supercell of 60 atoms whose images lie 9.5 Å apart. There, at one mean-value k-point, away from Γ, VASP relaxed ten defect structures with PBEsol, and then, with r²SCAN, the best at each charge that the defect held. A relaxation stops, often at its first step in the second functional, once it is predicted to gain under 4 meV more in the first or 8 meV in the second, and that gain is counted. One that runs out of steps may have up to 50 meV left. The size correction (after Kumagai and Oba) uses a static permittivity of 6.1 to 12.1 by axis.", "Where Cu has a partly filled d or f shell, its levels are less sure, since its structures and spins are r²SCAN's, and a hybrid too can misplace such a shell.", "Only its likeliest places were calculated, so a lower one may have been missed. Only the nearest neighbours are listed, so longer bonds may be left out.", "The remaining notes are on the crystal's structure and ground state.", "The gap in r²SCAN is typically 20 to 30% too narrow, by our tests."], "caution": "Some of these results are doubtful; see the notes after them.", "values": {"host_band_gap_eV": 5.08, "stable_charges": [1, -1], "transition_levels": [{"charges": "+1/-1", "above_valence_band_eV": 3.79, "below_conduction_band_eV": 1.29}]}, "structure": {"cell": {"a": 3.264, "c": 14.125}, "sites": [["Mg", "3a", 0, 0, 0], ["C", "3b", 0, 0, 0.5], ["N", "6c", 0, 0, 0.4134]], "relaxed_in": "r²SCAN", "starting_structure": "a calculated one from the Materials Project"}, "ground_state": {"method": "r²SCAN", "program": "our DFT code", "energy_above_hull_meV_per_atom": 0, "magnetic_order": "none"}, "notes_on_the_results": {"notes": ["VASP then ran HSE06 on four of the defect's structures and on the perfect cell, with the atoms held. Those are the states that were stable in r²SCAN or might become so, and the hybrid hasn't tested any other charge. The valence-band top is the perfect cell's highest level, moved by r²SCAN's step from its k-point to the true top, and the gap of 5.1 eV is HSE06's by our DFT code.", "As the Fermi level rises through the gap, the defect's charge goes from +1 to −1. (+1/−1) lies 3.79 eV above the valence-band top and 1.29 eV below the conduction-band bottom. It takes more than one electron at once (negative U), and there the charge 0 lies 0.19 eV higher.", "Counting from the valence-band top, the study from r²SCAN's energies, in the same gap, has (+1/−1) at 3.56 eV.", "At a charge of +1, it has 4 N at 1.98 to 2.12 Å and 3 C at 2.37 Å. At a charge of −1, it has 3 C at 1.88 Å, 3 N at 2.06 Å and 3 Mg at 2.60 Å.", "HSE06 often makes so wide a gap too narrow, by a few tenths of an eV or, in the widest, by over 2 eV, so levels may lie further from one edge or both than is given, and one just inside the true gap may be missed.", "The remaining notes are on the crystal's structure and ground state.", "Learned potentials relaxed some other structures of this formula and put them higher, and DFT didn't calculate them, so one may still be lower."]}, "run_times": {"this_property": ["Our DFT code, r²SCAN single point (4 atoms, 196 k-points): 2 s on 4 vCPUs (AMD EPYC).", "Our DFT code, HSE06 single point with band energies (4 atoms, 108 k-points, bands at 3 k-points): 5 s on 16 vCPUs (AMD EPYC).", "Our DFT code, r²SCAN single point with band energies (4 atoms, 392 k-points, bands at 4 k-points): 2 s on 4 vCPUs (AMD EPYC).", "Our DFT code, r²SCAN DFPT Γ-point phonons, permittivity and Born charges with their ground state (4 atoms, 196 k-points, 196-point k-mesh for the density and further k-points of its own for the field's response): 5 s on 4 vCPUs (AMD EPYC).", "pydefect, finite-size charge corrections, 15 runs: 1 to 2 s each on 4 vCPUs (AMD EPYC), summing to 29 s.", "Its runs, timed or not, include those on the perfect crystal, and the semilocal search for the defect's structures."]}}